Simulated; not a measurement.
{"formula": "Mg4MnTe5", "space_group": "I-4", "property": "magnetic ground state among collinear orders", "method": {"name": "r²SCAN+rVV10", "program": "dft", "known_error": "On insulators without a U in our tests, it told rightly whether a magnet has a net moment or is an antiferromagnet in 124 of 135, missed measured ordered moments by 0.4 μB on average, and gave an order to 9 of 22 that really have none. Its competing phases and elements may have used one too. Put on one zero, their energies agreed within 0.13 meV per atom in nine of ten, but about one magnetic run in fifty ended in another state."}, "notes": ["The moments are spins alone, and a site's is that within a sphere whose radius is about 0.4 of its atom's shortest bond.", "The values with spin–orbit coupling rest on a further run, with no atom moved and the spins started along c. All the others leave it out.", "Without a U, the gap in r²SCAN+rVV10 of a compound with moments on an open d shell can be several times too narrow.", "With spin–orbit coupling a gap in r²SCAN+rVV10 is usually too narrow, so it needn't be nearer the real one than the gap without."], "caution": "Some of these results are doubtful; see the notes after them.", "structure": {"cell": {"a": 10.139, "c": 6.414}, "sites": [["Mg", "8g", 0.1003, 0.299, 0.4995], ["Mn", "2a", 0, 0, 0], ["Te", "2c", 0, 0.5, 0.25], ["Te", "8g", 0.0981, 0.8026, 0.7545]], "relaxed_in": "r²SCAN+rVV10", "starting_structure": "a calculated one, made by putting other elements into a structure from the Materials Project or the Crystallography Open Database and relaxing it with the learned potential PET-OMat"}, "values": {"magnetic_order": "antiferromagnetic", "kind_of_order_is_decided_in_this_method": true, "net_moment_μB_per_formula_unit": 0.0, "site_moments_μB": {"Mn": [4.41, -4.41]}, "with_spin_orbit": {"sizes_of_spin_moments_μB": {"Mn": 4.41}}, "without_it_on_the_same_k_points": {"sizes_of_spin_moments_μB": {"Mn": 4.41}}, "list_of_orders": [{"order": "the ground state's order (spins opposed in none of the Mn–Mn pairs at 6.41 Å and all at 7.85 Å)", "energy_meV_per_magnetic_atom": -1.0}, {"order": "spins opposed in all of the Mn–Mn pairs at 6.41 Å and half at 7.85 Å", "energy_meV_per_magnetic_atom": -0.7}, {"order": "spins opposed in none of the Mn–Mn pairs at 6.41 Å and half at 7.85 Å", "energy_meV_per_magnetic_atom": -0.6}, {"order": "parallel spins", "energy_meV_per_magnetic_atom": 0}]}, "ground_state": {"method": "r²SCAN+rVV10", "program": "dft", "energy_above_hull_meV_per_atom": 11}, "notes_on_the_results": {"notes": ["By their coarse meshes of k-points, the list's energies can be several meV off.", "Spins are parallel out to 6.41 Å, and opposed in all of the Mn–Mn pairs at 7.85 Å and in none at 10.14 Å. The spins form alternating (100) layers, 5.1 Å apart. With its spins parallel, the net moment is 5.00 μB per formula unit, which counts the spin outside the spheres too.", "This is the lowest state found from four collinear starts. The list's distances and energies, per Mn, are from rougher runs with fewer k-points, on the structure relaxed from parallel spins. With the full k-points, and relaxed only where that promised a gain, this state lies 0.8 meV per Mn below parallel spins. Relaxing this order promised next to no gain, so its structure is the one to which the parallel start relaxed.", "The ground state's band edges weren't searched for again with spin–orbit coupling, so its gap with that may be too wide."]}}